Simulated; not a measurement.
{"formula": "Bi0.25Sb0.75O2", "space_group": "C2/c", "property": "random alloy", "of": {"alloy": "Bi1-xSbxO2", "x": 0.75}, "method": {"name": "r²SCAN on a special quasirandom cell of 120 atoms, at 0 K and without the entropy of mixing; the gap is HSE06's without spin–orbit coupling, self-consistent on one k-point, plus what a dense mesh adds in the end members, and with degenerate band edges averaged", "program": "The DFT code, and icet 4.0 for the arrangement", "known_error": "In our tests on 31 oxides and halides of Zn, Cd, Ga, In, Ge, Sn or Sb, HSE06's gap was nearly always narrower than the measured one, by 0.55 eV on average."}, "notes": ["The distances are means over each shared site's 4 or 6 nearest atoms.", "Bi is spread evenly over 2 kinds of site, though real atoms may prefer one.", "The formation energy is relative to rhombohedral Bi, rhombohedral Sb and O₂ molecules.", "Coordinates of k are in the reciprocal axes of the conventional cell."], "caution": "Some of these results are doubtful; see the notes after them.", "values": {"band_gap_eV": 2.47, "band_gap_with_spin_orbit_eV": 2.46, "gap_type": null, "bowing_at_this_x_eV": null, "end_members_gaps_in_this_structure_eV": {"BiO2": 2.35, "SbO2": 3.52}, "mixing_energy_meV_per_atom": 1.7, "interaction_parameter_eV_per_shared_site": 0.027, "formation_energy_eV_per_atom": -1.397, "density_g_per_cm3": 7.33, "volume_Å3_per_atom": 13.26, "volume_above_vegards_law_percent": 0.3, "mean_nearest_neighbour_distances_Å": {"Bi–O": 2.16, "Sb–O": 2.04}}, "structure": {"cell": {"a": 12.219, "b": 4.929, "c": 5.465, "beta": 104.76}, "sites": [[{"Bi": 0.25, "Sb": 0.75}, "4c", 0.25, 0.25, 0], [{"Bi": 0.25, "Sb": 0.75}, "4e", 0, 0.216, 0.25], ["O", "8f", 0.0936, 0.0874, 0.9669], ["O", "8f", 0.1895, 0.447, 0.6725]], "relaxed_in": "r²SCAN", "starting_structure": "one between the relaxed BiO2 and SbO2, both begun in the structure of BiO2, which is a measured one from the Crystallography Open Database"}, "ground_state": {"method": "r²SCAN", "program": "dft", "energy_above_hull_meV_per_atom": 117}, "notes_on_the_results": {"notes": ["The conduction bottom has only 49% of its weight near k = (0.63, 0, 0.03), unlike an end member's, so the gap counts as neither direct nor indirect. It may be narrower in a larger cell.", "The bowing has no value, since a band edge is unlike the end members'. Taken as they stand, the gaps would give 4.47 eV.", "That figure is of the gap from Γ to near k = (0.63, 0, 0.03), which is 2.67 eV in BiO2 and 3.52 in SbO2.", "Among measured and predicted phases the hull is of BiSb3O8 (C2), and lies 115 meV per atom below the end members in this structure, from which the mixing energy is taken.", "The structure is the supercell's average, in BiO2's symmetry, and the atoms lie up to 0.19 Å from its sites. A learned potential took the relaxation's first steps, and DFT finished it.", "The crystal lies 117 meV per atom above another structure of this formula, one from our own calculations in space group C2. That structure has a formation energy of −1.514 eV per atom and 13.0 Å³ per atom, and is listed with 12 atoms in its primitive cell. On its own mesh of k-points, that structure's gap is 3.1 eV in r²SCAN."]}, "run_times": {"this_property": ["r²SCAN single point, 8 runs (12 atoms): from 3 s (36 k-points) to 19 s (245 k-points) on 4 vCPUs, summing to 96 s.", "r²SCAN relaxation, 3 runs (12 atoms): from 14 s to 17 s (both of those: 60 k-points, 8 steps) on 4 vCPUs (AMD EPYC), summing to 46 s.", "r²SCAN relaxation (120 atoms, 2×2×2 k-mesh, 6 steps): 2.2 min on 16 vCPUs (AMD EPYC).", "r²SCAN single point with band energies, 6 runs (12 atoms): from 5 s (60 k-points, bands at 17 k-points) to 16 s (60 k-points, bands at 33 k-points) on 4 vCPUs, summing to 62 s.", "r²SCAN single point with band energies (12 atoms, 60 k-points, bands at 43 k-points): 3 s on one H100 GPU.", "r²SCAN single point with band energies, 2 runs: 11 s (12 atoms, 60 k-points, bands at 134 k-points) and 56 s (120 atoms, 1 k-point, bands at 6 k-points) on 16 vCPUs (AMD EPYC).", "r²SCAN+SOC single point with band energies, 3 runs (12 atoms): from 13 s (36 k-points, bands at 13 k-points) to 26 s (10 k-points, bands at 5 k-points) on 4 vCPUs (AMD EPYC), summing to 53 s.", "The learned potential PET-MAD, first guess at the structure, which DFT may not use (12 atoms): 10 s on 4 vCPUs (Intel Xeon).", "The learned potential PET-MAD, relaxations of the shaken end members, with the choice of their supercell (120 atoms): 46 s on 4 vCPUs (Intel Xeon).", "HSE06 single point with band energies, 4 runs (12 atoms, bands at 5 k-points): from 25 s (60 k-points) to 27 s (10 k-points) on 16 vCPUs (AMD EPYC), summing to 1.7 min.", "icet and the learned potential PET-MAD, search for a special quasirandom structure, and its relaxation to start DFT from (120 atoms): 56 s on 4 vCPUs (Intel Xeon).", "HSE06 single point with unfolded bands (120 atoms, 1 k-point, bands at 5 k-points): 94 min on 16 vCPUs (AMD EPYC).", "Together these used 27 vCPU-hours and 3 s of an H100.", "Of these, the runs added for a random alloy's supercell (methods run: r²SCAN, a learned potential, HSE06, r²SCAN+SOC) used 27 vCPU-hours and 3 s of an H100.", "A calculation may also rest on runs that weren't added for it.", "Its runs, timed or not, include those on its pure end members."]}}